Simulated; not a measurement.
{"formula": "MnN", "space_group": "P6_3/mmc", "property": "orbital make-up of the electronic states", "method": {"name": "r²SCAN, with Löwdin's projections of the states", "program": "our DFT code", "known_error": "In our tests on 61 crystals, our DFT code and VASP agreed within 0.05 eV on a centre and 1 point on a share nine times in ten, but another choice of orbitals often changes a share by 10 to 60% of itself, and typically moves a centre by 0.1 eV, or by 0.3 for an early metal's d and 0.7 for a metal's p."}, "notes": ["Our DFT code projects the states on free atoms' orbitals, made orthogonal by Löwdin's method, and our own script averages over energy, so counts and shares are approximate.", "A shell's centre is the mean energy of the middle 80% of its filled states, over all its element's atoms, and its marks are the means around their 10% and 90% points. Its count includes its share of the bonds, so a formally empty shell has one too.", "What a shell has below the lowest energy that is counted, as in the 2s bands of N, O and F, is left out, so its count can be short.", "Energies are from the Fermi level, and states are counted down to −12 eV. A shell may have gaps between its marks, so its centre is a mean and needn't be a level. Weight in a distant band can pull a mark far out, and the centre too.", "Densities of states are of both spins, and are converged to about 5%, except beside narrow peaks and in dips. Those at the Fermi level are averaged over about 0.1 eV, so beside a steep edge they take in its tail.", "The rest of the states lies in shells that aren't named, such as most elements' outer s, or in no orbital, as between the atoms. Most metals' empty p shells aren't projected on, so their neighbours' counts and shares take in part of that weight.", "The remaining notes are on the crystal's structure and ground state.", "r²SCAN can give a metal moments that are too large, or that the real one lacks, and can choose the wrong order.", "r²SCAN's large moments on Mn made several metals' volumes over 5% too large in our tests."], "values": {"filled_shells": {"Mn 3d": {"electrons_per_atom": 5.2, "centre_eV": -3.58, "lower_mark_eV": -6.1, "upper_mark_eV": -1.3}, "N 2p": {"electrons_per_atom": 4.4, "centre_eV": -4.81, "lower_mark_eV": -6.8, "upper_mark_eV": -1.6}}, "states_at_the_fermi_level_per_eV_per_atom": 0.26, "mean_states_per_eV_per_atom_in_ranges_from_the_fermi_level": {"−1.5 to 0 eV": 0.33, "−0.3 to 0 eV": 0.28, "0 to 0.3 eV": 0.25, "0 to 1.5 eV": 0.34}, "shares_at_the_fermi_level_percent": {"Mn 3d": 60, "N 2p": 34, "the rest": 7}, "states_at_the_fermi_level_per_eV_per_atom_of_its_element": {"Mn 3d": 0.31, "N 2p": 0.17}}, "structure": {"cell": {"a": 3.511, "c": 4.021}, "sites": [["Mn", "2c", "1/3", "2/3", 0.25], ["N", "2d", "1/3", "2/3", 0.75]], "relaxed_in": "r²SCAN", "starting_structure": "a calculated one from the Alexandria database"}, "ground_state": {"method": "r²SCAN", "program": "our DFT code", "energy_above_hull_meV_per_atom": 11, "magnetic_order": "antiferromagnetic"}, "notes_on_the_results": {"notes": ["Within 1.5 eV of the Fermi level the density of states, per eV and atom and averaged over about 0.1 eV, is highest (0.70) at the lower end of that range. Within 1.5 eV of the Fermi level it is lowest (0.22) at +0.45 eV.", "The remaining notes are on the crystal's structure and ground state.", "The crystal's relaxation began in space group Fddd with 8 atoms in the primitive cell, and ended within 0.03 Å of the higher symmetry of space group P6_3/mmc.", "The crystal lies 11 meV per atom above another structure of this formula, one from the Materials Project in space group Fm-3m."]}, "run_times": {"this_property": ["Our DFT code, r²SCAN single point with density of states (8 atoms, 768 k-points, 4,312-point k-mesh for the density of states, spin-polarised): 3.5 min on 16 vCPUs (Intel Xeon)."]}}